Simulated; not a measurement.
{"material": "amorphous Ta₆₉La₃₁ oxide", "family": "optical oxide films and glasses", "design": {"base": "Ta", "second": "La", "second_percent": 31, "third": null, "third_percent": 0, "fourth": null, "fourth_percent": 0}, "nominal_atomic_percent": {"La": 9.72, "O": 68.65, "Ta": 21.63}, "method": "One cell of this glass, which learned potentials quenched from the melt and DFT then relaxed. One cell's values scatter about the glass's. Springs kept the hot anions from pairing. So fast a quench leaves more disorder than a real glass has, and the composition may really crystallise or unmix. VASP then calculated the cells in r²SCAN+rVV10 at one k-point, without spin. A cell counts as relaxed if no force is over 0.15 eV/Å. A learned potential proposes how the ions follow a strain or a field, and directions in which it slides are pinned. That can leave one cell's modulus a fifth too high. The moduli are Voigt's averages, an upper bound. Neighbours are counted within 1.32 times the cation's usual distance to its three nearest anions, and their means are over the cations. The mean bond length averages each kind of bond's median. The formation energy is from the elements' crystals and molecules, whose runs had their own cutoff and k-meshes, with no correction. The electrons' responses are plain r²SCAN's. The spectrum is of independent electrons on a finer mesh, with the empty bands raised by HSE06's shift. Tauc's line is fitted where α is 30,000 to 200,000 per cm, and no gap is given where it ends well below the cells' lowest transitions. The index is at 633 nm, from ε∞ in a finite field, with that spectrum's dispersion.", "check_against_measurements": {"summary": "Against measurements on dense films and bulk glasses of oxides and oxynitrides, this method's mean error, and its root-mean-square error in a change, were: density 1% low and 5% (45 cases); Young's modulus 18% low and 21% (29 cases); index 1% high and 3% (34 cases); dielectric constant κ 3% low and 37% (76 cases); Tauc gap 13% low and 23% (31 cases, and 1 with no value). Over amorphous materials of all sorts, they were 1% high and 2% for 50 bond lengths, and 1% high and 13% for 53 coordination numbers. No formation energy or thermal conductivity was compared.", "properties": {"density": {"bar": "met", "least_change_taken_as_resolved": "12%"}, "Young's modulus": {"bar": "missed, with an error in a change of 21% (23% among films), against a bar of 11% and 64% for predicting no change", "least_change_taken_as_resolved": "26%"}, "refractive index": {"bar": "missed, with an error in a change of 4.1% among films, against a bar of 3.5% and 19% for predicting no change", "least_change_taken_as_resolved": "7%"}, "dielectric constant κ": {"bar": "missed, with an error in a change of 37% (45% among films), against a bar of 15% and 90% for predicting no change", "least_change_taken_as_resolved": "57%"}, "Tauc gap": {"bar": "missed, with an error in a change of 23%, against a bar of 9% and 39% for predicting no change", "least_change_taken_as_resolved": "26%"}, "mean bond length": {"bar": "missed, with an error in a change of 2.7% among films, against a bar of 2% and 22% for predicting no change", "least_change_taken_as_resolved": "4%"}, "mean coordination number": {"bar": "missed, with an error in a change of 13% (15% among films), against a bar of 10% and 69% for predicting no change", "least_change_taken_as_resolved": "17%"}}}, "known_limit": "In the comparison with measurements, five of nine films with much La or Zr had a calculated κ of 1.6 to 1.8 times the measured one, though two of LaLuO₃ had a third too little. So a rise in κ that comes from adding either may not be real.", "atoms_in_the_cell": {"La": 10, "O": 70, "Ta": 22}, "density_g_per_cm3": 7.254, "youngs_modulus_gpa": 78.612, "mean_coordination": 6.281, "mean_bond_length_angstrom": 2.169, "formation_energy_ev_per_atom": -3.267, "static_dielectric_constant": 18.19, "refractive_index": 2.06, "tauc_gap_ev": 4.847, "bulk_modulus_gpa": 67.494, "shear_modulus_gpa": 30.099, "electronic_dielectric_constant": 4.089, "hse06_gap_between_levels_at_gamma_ev": 4.694, "failures": [], "structure_from_the_learned_potential": {"cubic_cell_side_angstrom": 11.461, "positions_angstrom": {"La": [[3.083, 2.757, 5.733], [2.978, 9.443, 9.322], [6.447, 10.127, 2.276], [4.94, 1.247, 10.742], [5.596, 3.08, 2.83], [6.552, 0.927, 6.445], [0.024, 4.234, 6.863], [9.562, 8.302, 6.886], [0.208, 3.38, 0.342], [7.509, 5.036, 6.088]], "O": [[7.559, 2.798, 1.264], [0.581, 5.524, 8.797], [4.607, 9.213, 0.104], [7.349, 9.925, 7.125], [7.039, 6.318, 10.919], [6.574, 0.199, 0.489], [3.374, 6.9, 2.728], [10.431, 3.524, 9.321], [3.611, 5.3, 9.715], [8.392, 0.24, 2.337], [3.397, 4.619, 7.383], [4.07, 9.608, 2.6], [7.959, 8.759, 4.163], [3.538, 6.413, 5.734], [5.318, 3.21, 6.308], [1.406, 2.472, 7.507], [0.203, 9.175, 6.591], [5.096, 0.667, 2.922], [2.594, 9.97, 4.896], [10.253, 2.288, 3.727], [7.374, 7.332, 6.406], [3.011, 0.175, 10.133], [8.429, 6.324, 2.408], [7.908, 2.384, 10.416], [7.317, 2.363, 4.413], [8.249, 4.658, 9.385], [1.167, 2.547, 2.151], [10.777, 8.828, 3.808], [9.277, 3.443, 6.823], [8.651, 0.165, 5.3], [0.365, 0.517, 5.431], [8.603, 0.936, 8.161], [10.116, 1.674, 0.656], [5.769, 10.349, 4.801], [2.429, 7.198, 8.469], [1.811, 2.723, 10.316], [9.54, 7.279, 10.392], [2.57, 1.069, 3.903], [5.465, 7.716, 4.305], [9.904, 8.193, 1.617], [4.299, 0.7, 5.752], [5.626, 3.842, 10.183], [9.113, 5.031, 0.234], [4.73, 8.306, 6.904], [0.172, 0.659, 9.468], [9.815, 6.139, 7.836], [3.924, 2.213, 8.585], [6.138, 0.201, 8.875], [2.408, 5.095, 0.359], [5.722, 5.565, 7.793], [4.122, 3.032, 0.791], [0.122, 11.352, 2.843], [6.015, 4.732, 1.078], [10.903, 10.26, 0.405], [3.734, 4.256, 3.798], [6.896, 2.98, 8.01], [6.973, 9.135, 9.854], [6.1, 5.185, 4.23], [4.583, 6.766, 0.526], [2.294, 7.782, 11.113], [0.095, 5.736, 11.086], [8.804, 11.264, 10.537], [7.243, 8.351, 0.886], [4.831, 7.597, 9.291], [2.165, 11.142, 7.671], [1.584, 8.951, 1.856], [9.606, 6.484, 5.009], [9.581, 9.815, 8.683], [0.675, 9.374, 9.562], [0.966, 3.218, 4.873]], "Ta": [[4.004, 6.539, 7.654], [11.37, 9.665, 2.157], [4.373, 6.02, 4.131], [1.94, 1.46, 9.025], [6.178, 8.647, 5.746], [5.854, 7.86, 10.801], [8.729, 1.272, 3.905], [3.972, 11.201, 4.158], [4.288, 4.747, 0.055], [7.416, 4.185, 11.248], [5.017, 3.744, 8.133], [3.362, 8.259, 1.427], [10.102, 5.576, 9.613], [1.284, 10.557, 6.116], [0.689, 1.733, 3.698], [9.265, 7.603, 3.583], [1.819, 6.145, 10.236], [8.637, 7.055, 0.624], [8.386, 1.12, 0.467], [7.678, 10.597, 8.923], [10.815, 10.525, 9.991], [8.748, 2.775, 8.542]]}}, "structure_relaxed_by_dft": {"cubic_cell_side_angstrom": 11.411, "positions_angstrom": {"La": [[3.062, 2.708, 5.74], [2.995, 9.431, 9.283], [6.443, 10.074, 2.284], [4.895, 1.235, 10.736], [5.567, 3.082, 2.859], [6.524, 0.914, 6.408], [0.01, 4.298, 6.746], [9.497, 8.253, 6.863], [0.192, 3.405, 0.372], [7.461, 4.955, 6.069]], "O": [[7.531, 2.79, 1.276], [0.563, 5.503, 8.745], [4.602, 9.199, 0.106], [7.309, 9.872, 7.079], [7.013, 6.259, 10.896], [6.552, 0.174, 0.473], [3.308, 6.888, 2.716], [10.374, 3.497, 9.327], [3.578, 5.26, 9.67], [8.365, 0.23, 2.328], [3.374, 4.612, 7.326], [4.074, 9.59, 2.61], [7.988, 8.664, 4.207], [3.477, 6.439, 5.7], [5.3, 3.204, 6.268], [1.36, 2.51, 7.468], [0.183, 9.121, 6.553], [5.098, 0.688, 2.894], [2.588, 9.913, 4.88], [10.216, 2.351, 3.692], [7.327, 7.255, 6.363], [2.971, 0.196, 10.108], [8.478, 6.228, 2.396], [7.859, 2.359, 10.371], [7.294, 2.349, 4.416], [8.204, 4.632, 9.327], [1.206, 2.475, 2.088], [10.822, 8.69, 3.804], [9.266, 3.404, 6.78], [8.67, 0.163, 5.287], [0.403, 0.559, 5.41], [8.547, 0.907, 8.119], [10.086, 1.664, 0.64], [5.79, 10.318, 4.756], [2.398, 7.183, 8.436], [1.768, 2.753, 10.269], [9.486, 7.256, 10.333], [2.562, 1.047, 3.855], [5.431, 7.7, 4.262], [9.846, 8.188, 1.623], [4.284, 0.67, 5.732], [5.597, 3.811, 10.143], [9.1, 4.987, 0.21], [4.718, 8.289, 6.876], [0.145, 0.663, 9.395], [9.752, 6.097, 7.774], [3.87, 2.213, 8.529], [6.063, 0.176, 8.841], [2.372, 5.103, 0.37], [5.688, 5.556, 7.772], [4.086, 3.003, 0.796], [0.013, 11.321, 2.886], [5.967, 4.705, 1.096], [10.863, 10.221, 0.404], [3.696, 4.244, 3.811], [6.876, 2.976, 7.958], [6.958, 9.068, 9.809], [6.066, 5.176, 4.209], [4.555, 6.74, 0.538], [2.3, 7.775, 11.072], [0.076, 5.759, 11.038], [8.771, 11.192, 10.492], [7.204, 8.289, 0.902], [4.803, 7.553, 9.258], [2.156, 11.114, 7.636], [1.602, 8.996, 1.843], [9.635, 6.357, 5.005], [9.529, 9.759, 8.631], [0.692, 9.314, 9.505], [0.987, 3.248, 4.808]], "Ta": [[3.977, 6.529, 7.61], [11.306, 9.632, 2.161], [4.33, 6.02, 4.109], [1.905, 1.482, 8.977], [6.178, 8.618, 5.716], [5.832, 7.825, 10.77], [8.725, 1.276, 3.893], [3.954, 11.143, 4.11], [4.248, 4.722, 0.066], [7.373, 4.16, 11.209], [4.993, 3.733, 8.11], [3.338, 8.247, 1.414], [10.053, 5.541, 9.563], [1.274, 10.504, 6.087], [0.681, 1.738, 3.665], [9.289, 7.505, 3.593], [1.802, 6.144, 10.181], [8.616, 7.011, 0.625], [8.351, 1.108, 0.475], [7.641, 10.561, 8.894], [10.771, 10.465, 9.936], [8.726, 2.751, 8.508]]}}, "run_times": ["melt and quench on the learned potential PET-MAD-S 1.6 (with VASP's single points, to correct its pressure), 6 runs (102 atoms): 4,970 to 8,666 s each on 4 vCPUs (AMD EPYC, Intel Xeon).", "r²SCAN+rVV10 relaxation in VASP, 6 runs (102 atoms): 868 to 3,652 s each on 16 vCPUs (AMD EPYC, Intel Xeon).", "r²SCAN response to a field in VASP, 4 runs (102 atoms): 2,252 to 4,340 s each on 16 vCPUs (AMD EPYC, Intel Xeon).", "r²SCAN+rVV10 force constants in VASP, 4 runs (102 atoms): 817 to 1,927 s each on 16 vCPUs (AMD EPYC).", "r²SCAN+rVV10 elastic constants in VASP, with no result: 1,666 s on 16 vCPUs (AMD EPYC).", "HSE06 levels in VASP, 4 runs (102 atoms): 387 to 730 s each on 16 vCPUs (AMD EPYC).", "r²SCAN optical spectrum in VASP, 4 runs (102 atoms): 816 to 1,648 s each on 16 vCPUs (AMD EPYC, Intel Xeon).", "r²SCAN+rVV10 elastic constants in VASP, 5 runs (102 atoms): 1,815 to 3,000 s each on 16 vCPUs (AMD EPYC)."]}